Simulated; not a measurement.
{"material": "amorphous SiO₂/largely crystalline HfO₂ with an oxide layer of 75% Sn and 25% Lu", "family": "dipole layers between amorphous silica and largely crystalline hafnia", "design": {"dopant": "Lu", "codopant": "Sn", "share": 75}, "added_cations_1e14_per_cm2": {"Lu": 1.81, "Sn": 5.44}, "method": "Learned potentials made this structure. NEP89 quenched the two films, and PET-MAD relaxed them, and then, with every mass set to 25 u, melted the middle of the stack at 5000 K, held it at 3200 K for 4.5 ps, cooled it to 1400 K in 9 ps and then to 100 K, and relaxed it. r²SCAN at 500 eV (PAW, Γ point, dipole correction) then relaxed it for up to 12 steps, towards 0.12 eV/Å. Atoms tagged 0 stayed where the potentials put them, and those tagged 2 moved as one body. The undoped stacks' and crystalline oxides' values were calculated beforehand in the DFT code, with the same PAW files. A threshold shift is the vacuum step of a blank, which is the same stack with a layer of HfO₂, less this stack's.", "check_against_measurements": "This method missed its check: for six elements, differences between mean shifts were 0.32 V off, where 0.25 was allowed and predicting no change gives 0.44. That supports a large change's direction, and not its size. The other quantities are unchecked. No measured shift was compared for Lu. No measured shift was compared for Sn.", "limits": "There is no silicon channel, gate metal or fixed charge, and the layer was put at the interface by hand. The potentials have no explicit long-range electrostatics. PET-MAD's energies favour large dipoles more than r²SCAN's do, so it probably exaggerates differences between layers. The slab's free faces can set its gap. The melt's height is fixed by an assumed volume for each oxide, which the added thickness mostly repeats.", "note": "This is one small glass. Its step scatters from glass to glass by 0.6 to 1.2 V, depending on the layer, so only the mean of many is a prediction. A state's shares are as the DFT code divides it among the atoms, and another division would give other shares.", "zero_of_the_shifts": "The blank only adds HfO₂ to HfO₂, which should shift nothing, yet its vacuum step lies 0.26 ± 0.05 V from that of the stack with no layer, for an unknown cause. So the zero of these shifts is unsure by about that much, and those from the blank were mostly more negative than the measured ones. This layer's mean shift is negative from the blank and positive from the stack with no layer, so the calculation doesn't show which way it moves a threshold.", "threshold_shift_of_all_cells_V": {"mean": -0.09, "standard_error": 0.071, "cells": 122, "mean_from_the_stack_with_no_layer": 0.162}, "r2SCAN": {"vacuum_step_hafnia_less_silica_eV": -1.547, "slab_gap_eV": 2.086, "highest_filled_state_shares": {"O": 0.96, "Si": 0.0, "Hf": 0.03, "Sn": 0.0, "Lu": 0.0}, "lowest_empty_state_shares": {"O": 0.51, "Si": 0.06, "Hf": 0.0, "Sn": 0.43, "Lu": 0.01}, "threshold_shift_V": -0.348, "largest_force_left_eV_per_angstrom": 0.084, "dopants": {"Lu": {"effective_coordination_number": 5.11, "oxygen_bond_angstrom": 2.216, "share_of_its_oxygens_on_Si": 0.7, "share_of_its_oxygens_on_Hf": 0.3}, "Sn": {"effective_coordination_number": 4.99, "oxygen_bond_angstrom": 2.026, "share_of_its_oxygens_on_Si": 0.57, "share_of_its_oxygens_on_Hf": 0.43}}, "Si_O_Si_bridges": 38, "oxygens_on_one_Si": 20, "O_O_bonds": 0}, "structure_from_the_learned_potentials": {"cell_angstrom": [10.5, 10.5, 29.0], "elements": "O O O O Si Si O Si Si Si Si O O Si O O O O Si O O O Si O O O Si Si O Si Si Si Si O O O O Si O O O Si O Si O O O O Si O O O O O O Si Si O Si O O O O O Si O O O O Si O O Hf O O O O O O O O O O O O O O Hf O Hf O Hf O O Hf O O O O O Hf Hf O Hf O O O O O Hf O Hf Hf Hf O Hf O Hf O Hf O O O O O O Hf Hf Hf O Hf O O O Hf Hf Hf O O O O Hf Hf O Sn O O O Sn Sn O O O O O O O O O Sn Lu Sn O O Lu O Sn", "tags": "11100110101111110100100100100100010101110111101110000011010011101010010111211112112221122211221212112121222222211222121212121112221211212112111211111111111111111111111", "positions_angstrom": [[1.532, 4.086, 10.921], [9.389, 9.028, 16.634], [8.151, 8.845, 13.982], [1.158, 9.436, 7.147], [10.282, 9.322, 7.953], [7.573, 6.518, 11.627], [10.091, 8.143, 12.205], [3.871, 9.848, 6.461], [1.11, 4.119, 12.484], [7.702, 5.45, 6.412], [3.625, 0.332, 9.326], [4.249, 6.856, 10.851], [0.847, 6.525, 10.375], [6.965, 0.618, 15.34], [2.566, 8.113, 12.451], [10.244, 1.55, 10.285], [6.388, 6.367, 6.213], [1.098, 10.347, 11.83], [8.786, 3.986, 8.806], [4.925, 8.612, 6.291], [10.269, 4.595, 8.96], [4.45, 1.598, 8.782], [5.206, 7.167, 6.974], [8.663, 0.075, 12.01], [5.641, 7.363, 8.539], [8.546, 9.056, 5.373], [4.026, 7.411, 12.344], [4.771, 2.083, 7.269], [7.656, 3.997, 5.678], [1.107, 5.054, 9.677], [1.164, 9.407, 5.535], [3.706, 4.853, 7.869], [9.131, 0.048, 5.776], [4.779, 4.931, 9.079], [3.899, 6.18, 6.934], [8.25, 3.4, 10.214], [9.299, 10.493, 7.406], [5.803, 6.011, 14.15], [3.53, 8.192, 18.007], [6.942, 5.986, 13.028], [9.624, 7.906, 7.492], [0.711, 0.296, 10.315], [4.268, 6.258, 13.519], [8.674, 9.034, 12.467], [4.4, 10.353, 10.71], [0.422, 7.996, 5.127], [2.123, 0.76, 9.681], [6.667, 5.926, 10.473], [5.32, 6.304, 9.729], [3.931, 3.467, 7.038], [6.352, 2.299, 7.137], [4.395, 0.877, 6.226], [0.125, 0.099, 5.07], [2.744, 9.601, 5.276], [7.642, 8.133, 11.54], [1.818, 9.467, 12.953], [9.46, 7.758, 5.857], [5.929, 0.643, 14.055], [7.792, 2.586, 6.484], [8.871, 6.288, 5.637], [0.672, 5.664, 12.845], [5.568, 4.484, 14.71], [9.037, 5.885, 11.474], [8.246, 1.367, 5.494], [2.693, 6.928, 17.362], [8.867, 2.793, 7.695], [2.374, 3.795, 13.476], [2.251, 5.004, 8.568], [7.91, 5.144, 8.018], [10.448, 6.64, 11.73], [3.472, 9.816, 8.049], [0.085, 9.514, 9.522], [9.966, 0.478, 16.512], [5.627, 9.371, 19.743], [1.484, 9.525, 23.928], [1.197, 7.441, 17.903], [0.584, 6.0, 20.322], [8.89, 4.19, 14.949], [5.504, 6.289, 19.474], [6.726, 6.026, 23.93], [3.107, 9.568, 20.264], [9.568, 6.792, 15.424], [1.798, 7.774, 22.111], [9.542, 9.53, 23.878], [9.538, 6.034, 23.885], [8.373, 9.646, 20.137], [0.616, 2.247, 20.525], [5.579, 0.777, 23.499], [4.329, 4.284, 21.918], [8.171, 6.03, 22.408], [6.148, 1.103, 18.736], [4.351, 7.804, 19.88], [4.328, 0.777, 21.913], [7.054, 4.279, 22.115], [7.27, 5.92, 18.645], [7.053, 0.778, 22.114], [3.155, 6.142, 20.315], [4.284, 6.037, 23.876], [0.706, 1.074, 18.199], [10.08, 3.575, 18.117], [5.583, 4.278, 23.502], [4.433, 0.763, 19.777], [7.053, 7.778, 22.117], [4.041, 4.476, 19.589], [1.802, 0.777, 22.111], [9.581, 0.778, 21.924], [9.54, 2.528, 23.879], [6.727, 9.528, 23.93], [1.799, 4.281, 22.105], [2.916, 9.526, 22.394], [4.286, 9.529, 23.868], [9.884, 0.821, 19.855], [1.976, 9.758, 18.417], [0.336, 0.776, 23.506], [9.58, 4.281, 21.926], [5.578, 7.778, 23.503], [3.288, 0.717, 18.208], [0.337, 4.277, 23.506], [6.744, 9.856, 16.338], [0.334, 7.775, 23.509], [0.365, 9.419, 19.626], [1.483, 6.023, 23.929], [7.17, 7.808, 17.804], [1.483, 2.53, 23.922], [7.744, 4.435, 17.332], [3.722, 2.561, 20.286], [7.386, 2.674, 18.379], [2.919, 6.028, 22.397], [8.169, 9.528, 22.407], [4.286, 2.529, 23.867], [0.182, 4.051, 20.021], [6.727, 2.528, 23.926], [8.625, 0.836, 18.038], [2.402, 7.055, 15.726], [8.171, 2.528, 22.405], [10.022, 7.414, 19.71], [2.918, 2.53, 22.392], [5.958, 3.884, 19.039], [8.433, 2.493, 20.124], [9.581, 7.775, 21.924], [8.296, 6.19, 20.307], [9.675, 5.007, 16.555], [7.157, 9.756, 18.553], [4.328, 7.777, 21.915], [4.871, 10.369, 12.621], [9.308, 6.38, 18.083], [0.473, 1.999, 15.739], [8.548, 0.842, 15.077], [7.24, 3.335, 14.577], [7.826, 8.06, 15.775], [6.639, 2.089, 16.086], [1.132, 4.657, 16.237], [6.218, 6.96, 15.365], [3.54, 5.551, 17.493], [0.113, 2.848, 12.794], [1.285, 9.816, 16.533], [7.394, 2.649, 12.766], [3.028, 0.08, 13.446], [5.153, 8.475, 12.802], [0.587, 8.063, 15.798], [1.917, 1.896, 14.298], [8.944, 2.13, 11.639], [2.062, 3.953, 18.965], [2.995, 2.767, 15.946], [3.098, 4.839, 15.306], [0.832, 9.257, 14.178], [1.511, 2.872, 17.367]]}, "structure_after_r2SCAN": {"cell_angstrom": [10.5, 10.5, 29.0], "elements": "O O O O Si Si O Si Si Si Si O O Si O O O O Si O O O Si O O O Si Si O Si Si Si Si O O O O Si O O O Si O Si O O O O Si O O O O O O Si Si O Si O O O O O Si O O O O Si O O Hf O O O O O O O O O O O O O O Hf O Hf O Hf O O Hf O O O O O Hf Hf O Hf O O O O O Hf O Hf Hf Hf O Hf O Hf O Hf O O O O O O Hf Hf Hf O Hf O O O Hf Hf Hf O O O O Hf Hf O Sn O O O Sn Sn O O O O O O O O O Sn Lu Sn O O Lu O Sn", "tags": "11100110101111110100100100100100010101110111101110000011010011101010010111211112112221122211221212112121222222211222121212121112221211212112111211111111111111111111111", "positions_angstrom": [[1.51, 4.119, 10.898], [9.333, 9.148, 16.544], [8.086, 8.914, 13.896], [1.158, 9.436, 7.147], [10.282, 9.322, 7.953], [7.569, 6.56, 11.59], [10.074, 8.184, 12.156], [3.871, 9.848, 6.461], [1.086, 4.159, 12.454], [7.702, 5.45, 6.412], [3.598, 0.347, 9.302], [4.229, 6.87, 10.831], [0.833, 6.559, 10.334], [6.911, 0.725, 15.241], [2.544, 8.151, 12.414], [10.239, 1.596, 10.246], [6.388, 6.367, 6.213], [1.111, 10.412, 11.78], [8.786, 3.986, 8.806], [4.925, 8.612, 6.291], [10.262, 4.606, 8.94], [4.45, 1.598, 8.782], [5.206, 7.167, 6.974], [8.663, 0.114, 11.944], [5.641, 7.363, 8.539], [8.546, 9.056, 5.373], [4.008, 7.46, 12.31], [4.771, 2.083, 7.269], [7.656, 3.997, 5.678], [1.094, 5.081, 9.653], [1.164, 9.407, 5.535], [3.706, 4.853, 7.869], [9.131, 0.048, 5.776], [4.774, 4.933, 9.08], [3.899, 6.18, 6.934], [8.238, 3.423, 10.208], [9.299, 10.493, 7.406], [5.789, 6.08, 14.114], [3.452, 8.342, 17.89], [6.944, 6.076, 13.012], [9.624, 7.906, 7.492], [0.703, 0.342, 10.268], [4.25, 6.322, 13.495], [8.654, 9.075, 12.393], [4.344, 10.351, 10.686], [0.422, 7.996, 5.127], [2.099, 0.808, 9.61], [6.647, 5.924, 10.477], [5.31, 6.309, 9.727], [3.931, 3.467, 7.038], [6.352, 2.299, 7.137], [4.395, 0.877, 6.226], [0.125, 0.099, 5.07], [2.744, 9.601, 5.276], [7.638, 8.172, 11.452], [1.801, 9.514, 12.901], [9.46, 7.758, 5.857], [5.871, 0.746, 13.964], [7.792, 2.586, 6.484], [8.871, 6.288, 5.637], [0.662, 5.71, 12.808], [5.558, 4.548, 14.644], [9.028, 5.916, 11.441], [8.246, 1.367, 5.494], [2.642, 7.065, 17.244], [8.867, 2.793, 7.695], [2.364, 3.837, 13.422], [2.251, 5.004, 8.568], [7.91, 5.144, 8.018], [10.434, 6.679, 11.688], [3.472, 9.816, 8.049], [0.082, 9.533, 9.519], [9.895, 0.601, 16.411], [5.546, 9.535, 19.618], [1.406, 9.696, 23.801], [1.13, 7.559, 17.763], [0.508, 6.205, 20.222], [8.894, 4.295, 14.824], [5.453, 6.447, 19.393], [6.648, 6.198, 23.804], [3.028, 9.726, 20.139], [9.524, 6.907, 15.324], [1.72, 7.945, 21.984], [9.464, 9.701, 23.751], [9.46, 6.205, 23.758], [8.287, 9.81, 20.023], [0.52, 2.429, 20.412], [5.501, 0.948, 23.372], [4.251, 4.455, 21.791], [8.093, 6.201, 22.282], [6.054, 1.26, 18.592], [4.285, 7.957, 19.76], [4.251, 0.948, 21.786], [6.976, 4.45, 21.988], [7.194, 6.04, 18.521], [6.975, 0.949, 21.988], [3.085, 6.308, 20.184], [4.207, 6.208, 23.749], [0.628, 1.21, 18.105], [10.035, 3.705, 18.024], [5.505, 4.449, 23.375], [4.359, 0.923, 19.651], [6.975, 7.95, 21.99], [3.997, 4.65, 19.471], [1.724, 0.948, 21.984], [9.503, 0.949, 21.798], [9.462, 2.699, 23.752], [6.65, 9.7, 23.804], [1.721, 4.452, 21.978], [2.839, 9.697, 22.268], [4.208, 9.7, 23.741], [9.792, 0.998, 19.743], [1.903, 9.911, 18.321], [0.258, 0.947, 23.379], [9.502, 4.452, 21.799], [5.5, 7.949, 23.376], [3.192, 0.885, 18.102], [0.259, 4.448, 23.379], [6.678, 9.963, 16.228], [0.256, 7.946, 23.382], [0.274, 9.574, 19.504], [1.405, 6.194, 23.802], [7.115, 7.951, 17.72], [1.405, 2.701, 23.795], [7.705, 4.556, 17.184], [3.692, 2.734, 20.148], [7.306, 2.81, 18.243], [2.841, 6.199, 22.27], [8.091, 9.7, 22.28], [4.208, 2.7, 23.74], [0.15, 4.246, 19.91], [6.649, 2.699, 23.799], [8.548, 0.979, 17.917], [2.352, 7.169, 15.61], [8.093, 2.699, 22.278], [9.918, 7.581, 19.598], [2.84, 2.701, 22.266], [5.919, 4.071, 18.898], [8.317, 2.627, 20.001], [9.503, 7.946, 21.798], [8.212, 6.342, 20.18], [9.633, 5.128, 16.447], [7.076, 9.909, 18.441], [4.25, 7.948, 21.788], [4.848, 10.407, 12.566], [9.238, 6.497, 17.969], [0.432, 2.104, 15.648], [8.493, 0.936, 14.965], [7.242, 3.432, 14.488], [7.776, 8.166, 15.698], [6.607, 2.197, 15.987], [1.093, 4.765, 16.156], [6.189, 7.018, 15.342], [3.512, 5.703, 17.389], [0.094, 2.889, 12.759], [1.228, 9.95, 16.425], [7.387, 2.69, 12.709], [3.018, 0.096, 13.418], [5.146, 8.518, 12.752], [0.533, 8.176, 15.725], [1.922, 1.933, 14.253], [8.947, 2.155, 11.613], [2.01, 4.13, 18.858], [2.956, 2.879, 15.895], [3.057, 4.945, 15.224], [0.774, 9.337, 14.093], [1.459, 2.99, 17.29]]}, "run_times": ["melt and quench of 2 cells with the learned potential PET-MAD, 64 runs (167 atoms): 2,305 to 6,877 s each on 4 vCPUs (AMD EPYC, Intel Xeon).", "r²SCAN relaxation, 128 runs (167 atoms): 154 to 1,148 s each on 16 vCPUs (AMD EPYC, Intel Xeon).", "HSE06 single point, 4 runs (167 atoms): 559 to 958 s each on 16 vCPUs (AMD EPYC, Intel Xeon)."]}